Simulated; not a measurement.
{"material": "amorphous Nb₀.₉Hf₀.₁O₂.₁N₀.₂₃ on InAs", "family": "amorphous insulators on silicon, germanium and other cubic channels", "design": {"channel": "InAs", "host": "Nb", "guest": "Hf", "share": 0.1, "nitrogen": 0.1}, "what": "one periodic stack of amorphous Nb₀.₉Hf₀.₁O₂.₁N₀.₂₃ and InAs(001), with two interfaces", "formula": "Hf5In48Nb42As40N12O109", "method": "A stack is periodic, with two abrupt interfaces on InAs(001), and has no native oxide, interlayer, hydrogen or fixed charge. Both of the channel's faces end in In. The insulator has just enough extra anions to take the electrons of the faces' cut bonds. The insulator was melted and quenched between the faces by the learned potential PET-MAD, with every mass set to 25 u, under restraints that keep the channel whole, its back bonds free of anions, the anions apart and the film unpolarised. Then r²SCAN relaxed it for up to about eight steps at one k-point, with the channel's inner planes held, and lined up the two sides by the potentials at their atoms. The insulator's edges are medians over 6 cells of the glass alone, which PET-MAD quenched and r²SCAN relaxed. They are from PBE0 with 1/ε∞ of exact exchange, in one snapshot of PET-MAD's zero-point and 300 K vibrations. The channel's edges are HSE06's at r²SCAN's lattice, with the valence edge raised as spin–orbit coupling raises r²SCAN's. The code is our DFT code, but for the channel's lattice and spin–orbit shift and the glass's ε∞, which are VASP's.", "check_against_measurements": {"summary": "This method failed its check, against internal photoemission from one group on 12 channels and photoemission from seven groups on silicon. Between channels, a change in the insulator's conduction edge over the channel's valence edge was 0.68 eV off (root mean square), where 0.5 was allowed and predicting no change gives 0.70. A change of insulator was 0.69 eV off for electrons, against 0.64, and 0.87 for holes, against 0.92. Without silica, both were about twice as far off as predicting no change. Against internal photoemission, the conduction edges of insulators other than silica lay 0.5 eV too low on silicon, on average, and 0.5 eV too high on germanium. Barriers for holes were 0.7 eV too high on average, and Al₂O₃'s and HfO₂'s on silicon 0.9 to 2.3 eV too high. Nine of the alloy channels weren't compared, SiGe among them. The channel's gap, which the barrier for electrons subtracts, is unchecked, as are the density, the permittivity and the bonds.", "properties": {}}, "caveats": ["The potential feels no long-range field, and it sets where the ions near the interface end up, and so the interface's dipole. Melting eight pairs again in r²SCAN moved their mean barriers by up to 0.7 eV, and the standard errors leave that out.", "A stack has a gap if r²SCAN gives it over 0.3 eV at its one k-point. The others are averaged in, and the mean is unsound if they are the majority.", "By our own rule, a cell is partly crystallised if its cations' strongest Bragg peak is over half a perfect crystal's. Glassy ones have 0.15 to 0.4 of it, and some lie between.", "The hybrid's gaps of these glasses can miss those of real films by about 2 eV either way. Silica's is 9.9 eV against a measured 8.9 (Afanas'ev and Stesmans, 2000)."], "this_stack": {"electron_barrier_ev": 1.788, "hole_barrier_ev": 2.454, "r2scan_gap_at_one_k_point_ev": 1.154}, "mean_of_all_stacks": {"electron_barrier_ev": 1.987, "hole_barrier_ev": 2.255, "percent_with_a_gap": 90.0}, "partly_crystallised": false, "strongest_bragg_peak_of_the_cations": 0.204, "mean_atom_of_the_channel_faces": {"bonds_to_insulator_anions": 2.562, "bonds_to_insulator_cations": 0.188, "bonds_along_the_face": 0.0, "share_with_under_four_bonds": 0.0}, "largest_force_left_ev_angstrom": 0.16, "quench_ps": 13.8, "structure_from_learned_potential": {"lattice_angstrom": [[12.219, 0.0, 0.0], [0.0, 12.219, 0.0], [0.0, 0.0, 37.403]], "sites_fractional": [["In", 0.0258, 0.0206, 0.4123], ["In", 0.2278, 0.2456, 0.3962], ["In", 0.9675, 0.4832, 0.4118], ["In", 0.3002, 0.7944, 0.4203], ["In", 0.5173, 0.0204, 0.4091], ["In", 0.7503, 0.2375, 0.4028], ["In", 0.5009, 0.5044, 0.4077], ["In", 0.751, 0.7739, 0.4154], ["As", 0.1109, 0.392, 0.3652], ["As", 0.3769, 0.125, 0.3664], ["As", 0.1393, 0.876, 0.3732], ["As", 0.3782, 0.6419, 0.3716], ["As", 0.6248, 0.3775, 0.3671], ["As", 0.8861, 0.1183, 0.3649], ["As", 0.6277, 0.8814, 0.3675], ["As", 0.8686, 0.6345, 0.3728], ["In", 0.0009, 0.252, 0.3251], ["In", 0.2486, 0.9978, 0.3267], ["In", 0.005, 0.7526, 0.3299], ["In", 0.2551, 0.5102, 0.3278], ["In", 0.5012, 0.2519, 0.3261], ["In", 0.7521, 0.9995, 0.3258], ["In", 0.5037, 0.7546, 0.3271], ["In", 0.7523, 0.5056, 0.3276], ["As", 0.125, 0.125, 0.2858], ["As", 0.375, 0.375, 0.2858], ["As", 0.125, 0.625, 0.2858], ["As", 0.375, 0.875, 0.2858], ["As", 0.625, 0.125, 0.2858], ["As", 0.875, 0.375, 0.2858], ["As", 0.625, 0.625, 0.2858], ["As", 0.875, 0.875, 0.2858], ["In", 0.0, 0.0, 0.245], ["In", 0.25, 0.25, 0.245], ["In", 0.0, 0.5, 0.245], ["In", 0.25, 0.75, 0.245], ["In", 0.5, 0.0, 0.245], ["In", 0.75, 0.25, 0.245], ["In", 0.5, 0.5, 0.245], ["In", 0.75, 0.75, 0.245], ["As", 0.125, 0.375, 0.2042], ["As", 0.375, 0.125, 0.2042], ["As", 0.125, 0.875, 0.2042], ["As", 0.375, 0.625, 0.2042], ["As", 0.625, 0.375, 0.2042], ["As", 0.875, 0.125, 0.2042], ["As", 0.625, 0.875, 0.2042], ["As", 0.875, 0.625, 0.2042], ["In", 0.0, 0.25, 0.1633], ["In", 0.25, 0.0, 0.1633], ["In", 0.0, 0.75, 0.1633], ["In", 0.25, 0.5, 0.1633], ["In", 0.5, 0.25, 0.1633], ["In", 0.75, 0.0, 0.1633], ["In", 0.5, 0.75, 0.1633], ["In", 0.75, 0.5, 0.1633], ["As", 0.125, 0.125, 0.1225], ["As", 0.375, 0.375, 0.1225], ["As", 0.125, 0.625, 0.1225], ["As", 0.375, 0.875, 0.1225], ["As", 0.625, 0.125, 0.1225], ["As", 0.875, 0.375, 0.1225], ["As", 0.625, 0.625, 0.1225], ["As", 0.875, 0.875, 0.1225], ["In", 0.9948, 0.0069, 0.0856], ["In", 0.2469, 0.2532, 0.0801], ["In", 0.0008, 0.4948, 0.0819], ["In", 0.2546, 0.7478, 0.0847], ["In", 0.5021, 0.9995, 0.079], ["In", 0.7404, 0.2595, 0.0791], ["In", 0.5058, 0.4964, 0.0815], ["In", 0.7453, 0.7504, 0.0814], ["As", 0.122, 0.3809, 0.0361], ["As", 0.3782, 0.1345, 0.0386], ["As", 0.1285, 0.8836, 0.0496], ["As", 0.395, 0.6423, 0.0458], ["As", 0.6237, 0.3885, 0.034], ["As", 0.8803, 0.1317, 0.0453], ["As", 0.6277, 0.868, 0.0346], ["As", 0.8669, 0.616, 0.0418], ["In", 0.0077, 0.2335, 0.9958], ["In", 0.2577, 0.9896, 0.005], ["In", 0.0069, 0.7494, 0.0154], ["In", 0.2559, 0.5319, 0.0075], ["In", 0.4887, 0.2618, 0.9899], ["In", 0.7947, 0.9739, 0.0059], ["In", 0.5005, 0.7502, 0.9874], ["In", 0.7292, 0.546, 0.9895], ["Nb", 0.144, 0.7084, 0.5535], ["Nb", 0.0367, 0.6639, 0.8575], ["O", 0.8234, 0.4157, 0.6394], ["N", 0.5608, 0.1565, 0.5466], ["O", 0.8653, 0.7673, 0.6223], ["O", 0.4368, 0.7367, 0.8647], ["Hf", 0.098, 0.5751, 0.6283], ["O", 0.8246, 0.1728, 0.6598], ["O", 0.2769, 0.7568, 0.7652], ["O", 0.4903, 0.1418, 0.825], ["O", 0.5395, 0.7926, 0.9318], ["N", 0.7113, 0.1737, 0.9046], ["O", 0.7985, 0.6774, 0.4624], ["Nb", 0.2323, 0.3368, 0.6204], ["Nb", 0.7547, 0.0593, 0.7676], ["O", 0.3651, 0.9326, 0.8105], ["Hf", 0.8269, 0.6131, 0.6329], ["Nb", 0.568, 0.7825, 0.8842], ["O", 0.2199, 0.0498, 0.4868], ["Nb", 0.4882, 0.7991, 0.4808], ["Nb", 0.672, 0.2458, 0.5773], ["O", 0.8119, 0.9962, 0.8513], ["O", 0.2055, 0.0729, 0.9069], ["Nb", 0.1857, 0.0631, 0.5799], ["O", 0.4318, 0.4823, 0.5209], ["O", 0.8556, 0.152, 0.4454], ["Hf", 0.9451, 0.3772, 0.5923], ["O", 0.6063, 0.7558, 0.4503], ["O", 0.2137, 0.3799, 0.8285], ["O", 0.0369, 0.3269, 0.7764], ["O", 0.5623, 0.6929, 0.5125], ["O", 0.9441, 0.5477, 0.6021], ["O", 0.2255, 0.4663, 0.5109], ["Nb", 0.9111, 0.1068, 0.5619], ["Hf", 0.2499, 0.4624, 0.7027], ["O", 0.6843, 0.7875, 0.8417], ["O", 0.372, 0.7186, 0.4684], ["O", 0.9718, 0.955, 0.7203], ["O", 0.265, 0.2939, 0.4493], ["O", 0.7472, 0.4195, 0.8993], ["O", 0.9457, 0.7862, 0.8338], ["O", 0.4625, 0.596, 0.5794], ["O", 0.6527, 0.1793, 0.7747], ["O", 0.7702, 0.0448, 0.7168], ["Nb", 0.601, 0.1814, 0.4798], ["O", 0.7798, 0.0439, 0.9556], ["Nb", 0.6056, 0.5377, 0.5638], ["N", 0.9244, 0.9508, 0.5726], ["O", 0.1031, 0.907, 0.784], ["Nb", 0.8102, 0.8603, 0.8295], ["O", 0.1678, 0.9195, 0.9584], ["O", 0.973, 0.2073, 0.5933], ["O", 0.9594, 0.9337, 0.9212], ["O", 0.8893, 0.8311, 0.9818], ["O", 0.653, 0.2541, 0.6256], ["Nb", 0.2368, 0.8422, 0.7989], ["O", 0.2064, 0.4863, 0.756], ["Nb", 0.5606, 0.276, 0.8004], ["Nb", 0.3575, 0.4085, 0.8599], ["Nb", 0.5033, 0.9934, 0.8244], ["N", 0.1852, 0.7464, 0.8381], ["Nb", 0.7261, 0.2007, 0.959], ["N", 0.3425, 0.6319, 0.9645], ["O", 0.3813, 0.4667, 0.445], ["O", 0.8706, 0.131, 0.7793], ["O", 0.9509, 0.4848, 0.7355], ["O", 0.4915, 0.3548, 0.8881], ["O", 0.1505, 0.5907, 0.8823], ["O", 0.1294, 0.9565, 0.6085], ["O", 0.4884, 0.9077, 0.5199], ["Nb", 0.988, 0.3227, 0.728], ["O", 0.2812, 0.2541, 0.5127], ["Hf", 0.8279, 0.0359, 0.9032], ["O", 0.2982, 0.3516, 0.6646], ["Nb", 0.4344, 0.5278, 0.9472], ["O", 0.617, 0.5262, 0.4478], ["Nb", 0.3657, 0.3829, 0.4847], ["Nb", 0.6716, 0.6209, 0.4806], ["O", 0.9407, 0.9772, 0.6502], ["O", 0.0134, 0.0575, 0.982], ["O", 0.7708, 0.8524, 0.9072], ["O", 0.7996, 0.3293, 0.5686], ["O", 0.6208, 0.3477, 0.691], ["O", 0.8659, 0.3538, 0.4325], ["Nb", 0.9163, 0.6125, 0.7119], ["O", 0.9844, 0.6218, 0.6667], ["O", 0.8911, 0.1536, 0.5134], ["O", 0.1275, 0.1495, 0.4298], ["O", 0.9947, 0.1737, 0.7084], ["O", 0.3297, 0.5497, 0.8359], ["Nb", 0.2594, 0.2042, 0.9261], ["O", 0.0514, 0.291, 0.4873], ["N", 0.1356, 0.2091, 0.9555], ["O", 0.0587, 0.5055, 0.4571], ["Nb", 0.7723, 0.5705, 0.8974], ["O", 0.6321, 0.1546, 0.9945], ["O", 0.6504, 0.303, 0.8399], ["O", 0.2155, 0.1862, 0.6087], ["N", 0.6152, 0.1528, 0.4312], ["O", 0.3781, 0.5313, 0.899], ["O", 0.1342, 0.6858, 0.9822], ["Nb", 0.1779, 0.2025, 0.4803], ["Nb", 0.7538, 0.3096, 0.6665], ["O", 0.0571, 0.624, 0.5241], ["O", 0.4323, 0.3498, 0.8217], ["O", 0.4616, 0.2617, 0.7505], ["O", 0.899, 0.4335, 0.4997], ["O", 0.1789, 0.8358, 0.4587], ["O", 0.722, 0.2832, 0.4896], ["N", 0.8125, 0.6311, 0.9425], ["Nb", 0.4559, 0.0563, 0.5312], ["O", 0.9596, 0.1306, 0.9081], ["Nb", 0.8313, 0.0276, 0.4712], ["N", 0.0968, 0.4032, 0.6239], ["Nb", 0.9678, 0.8676, 0.7599], ["Nb", 0.0709, 0.4728, 0.5056], ["O", 0.0758, 0.7419, 0.6], ["N", 0.9547, 0.7262, 0.7427], ["O", 0.6383, 0.6351, 0.887], ["O", 0.289, 0.6841, 0.5377], ["Nb", 0.6395, 0.3085, 0.8923], ["O", 0.5884, 0.3936, 0.5712], ["Nb", 0.1241, 0.9305, 0.491], ["O", 0.495, 0.3068, 0.4818], ["O", 0.3873, 0.183, 0.9515], ["O", 0.571, 0.5866, 0.9675], ["Nb", 0.0664, 0.0547, 0.9358], ["Nb", 0.5213, 0.3782, 0.7291], ["O", 0.7004, 0.5381, 0.5239], ["N", 0.9906, 0.9748, 0.4704], ["O", 0.4099, 0.4734, 0.7163], ["O", 0.4572, 0.0981, 0.4839], ["O", 0.2051, 0.5728, 0.669], ["O", 0.3509, 0.8467, 0.9856], ["O", 0.8511, 0.2747, 0.9734], ["O", 0.7934, 0.9254, 0.4376], ["Nb", 0.1277, 0.443, 0.7955], ["O", 0.5972, 0.4083, 0.7715], ["O", 0.7825, 0.6147, 0.6868], ["Nb", 0.8845, 0.7892, 0.9324], ["O", 0.1986, 0.5838, 0.5851], ["O", 0.3893, 0.4086, 0.9746], ["O", 0.9998, 0.73, 0.9048], ["O", 0.4339, 0.9013, 0.4396], ["O", 0.696, 0.0517, 0.4949], ["O", 0.5452, 0.9373, 0.869], ["O", 0.2676, 0.7596, 0.9106], ["O", 0.6198, 0.9748, 0.7949], ["O", 0.3265, 0.037, 0.5614], ["O", 0.2725, 0.3196, 0.8917], ["O", 0.0492, 0.5586, 0.8176], ["Nb", 0.287, 0.664, 0.8668], ["Nb", 0.8745, 0.3006, 0.4816], ["Nb", 0.9007, 0.0674, 0.689], ["O", 0.6159, 0.3173, 0.947], ["O", 0.1081, 0.3663, 0.7039], ["Nb", 0.3387, 0.5416, 0.5563], ["O", 0.765, 0.1165, 0.577], ["O", 0.6949, 0.5882, 0.6002], ["O", 0.3172, 0.41, 0.5854], ["O", 0.8871, 0.5947, 0.866], ["Nb", 0.9742, 0.8773, 0.6113], ["N", 0.8245, 0.9041, 0.7803], ["Nb", 0.2371, 0.777, 0.9576], ["O", 0.0891, 0.0879, 0.5431], ["O", 0.0349, 0.4044, 0.5505], ["O", 0.1311, 0.8553, 0.5368], ["O", 0.8394, 0.326, 0.7091]]}, "structure_after_r2scan": {"lattice_angstrom": [[12.219, 0.0, 0.0], [0.0, 12.219, 0.0], [0.0, 0.0, 37.403]], "sites_fractional": [["In", 0.0259, 0.0075, 0.4112], ["In", 0.2251, 0.2426, 0.4015], ["In", 0.9606, 0.4776, 0.4128], ["In", 0.3006, 0.7698, 0.4187], ["In", 0.5035, 0.0143, 0.4132], ["In", 0.7576, 0.2265, 0.4012], ["In", 0.4989, 0.4927, 0.4039], ["In", 0.7503, 0.7744, 0.414], ["As", 0.1095, 0.3851, 0.3675], ["As", 0.3732, 0.1254, 0.3688], ["As", 0.1422, 0.8671, 0.3722], ["As", 0.3757, 0.6306, 0.3692], ["As", 0.6297, 0.3683, 0.3664], ["As", 0.892, 0.1098, 0.3633], ["As", 0.6203, 0.8805, 0.3691], ["As", 0.8682, 0.6307, 0.3723], ["In", 0.0012, 0.251, 0.3251], ["In", 0.2476, 0.9974, 0.3275], ["In", 0.004, 0.7509, 0.3297], ["In", 0.2491, 0.5023, 0.3276], ["In", 0.4987, 0.2482, 0.3266], ["In", 0.748, 0.995, 0.3265], ["In", 0.5026, 0.7526, 0.3273], ["In", 0.7516, 0.5039, 0.3276], ["As", 0.125, 0.125, 0.2858], ["As", 0.375, 0.375, 0.2858], ["As", 0.125, 0.625, 0.2858], ["As", 0.375, 0.875, 0.2858], ["As", 0.625, 0.125, 0.2858], ["As", 0.875, 0.375, 0.2858], ["As", 0.625, 0.625, 0.2858], ["As", 0.875, 0.875, 0.2858], ["In", 0.0, 0.0, 0.245], ["In", 0.25, 0.25, 0.245], ["In", 0.0, 0.5, 0.245], ["In", 0.25, 0.75, 0.245], ["In", 0.5, 0.0, 0.245], ["In", 0.75, 0.25, 0.245], ["In", 0.5, 0.5, 0.245], ["In", 0.75, 0.75, 0.245], ["As", 0.125, 0.375, 0.2042], ["As", 0.375, 0.125, 0.2042], ["As", 0.125, 0.875, 0.2042], ["As", 0.375, 0.625, 0.2042], ["As", 0.625, 0.375, 0.2042], ["As", 0.875, 0.125, 0.2042], ["As", 0.625, 0.875, 0.2042], ["As", 0.875, 0.625, 0.2042], ["In", 0.0, 0.25, 0.1633], ["In", 0.25, 0.0, 0.1633], ["In", 0.0, 0.75, 0.1633], ["In", 0.25, 0.5, 0.1633], ["In", 0.5, 0.25, 0.1633], ["In", 0.75, 0.0, 0.1633], ["In", 0.5, 0.75, 0.1633], ["In", 0.75, 0.5, 0.1633], ["As", 0.125, 0.125, 0.1225], ["As", 0.375, 0.375, 0.1225], ["As", 0.125, 0.625, 0.1225], ["As", 0.375, 0.875, 0.1225], ["As", 0.625, 0.125, 0.1225], ["As", 0.875, 0.375, 0.1225], ["As", 0.625, 0.625, 0.1225], ["As", 0.875, 0.875, 0.1225], ["In", 0.9972, 0.0046, 0.085], ["In", 0.2447, 0.2521, 0.0799], ["In", 0.0015, 0.4937, 0.0809], ["In", 0.2527, 0.7486, 0.0836], ["In", 0.5052, 0.9969, 0.0777], ["In", 0.736, 0.2636, 0.0791], ["In", 0.5056, 0.4978, 0.0809], ["In", 0.7437, 0.7504, 0.0797], ["As", 0.1158, 0.3711, 0.0351], ["As", 0.372, 0.1267, 0.0384], ["As", 0.1239, 0.8793, 0.0464], ["As", 0.3962, 0.6443, 0.0446], ["As", 0.6151, 0.3831, 0.0319], ["As", 0.873, 0.1294, 0.0468], ["As", 0.6334, 0.8731, 0.0317], ["As", 0.8578, 0.6067, 0.0405], ["In", 0.9892, 0.2159, 0.9946], ["In", 0.2591, 0.9809, 0.0017], ["In", 0.9961, 0.7429, 0.0141], ["In", 0.2681, 0.5072, 0.0122], ["In", 0.4742, 0.2505, 0.9881], ["In", 0.8167, 0.9722, 0.0015], ["In", 0.499, 0.7556, 0.9853], ["In", 0.7139, 0.5404, 0.987], ["Nb", 0.133, 0.686, 0.5514], ["Nb", 0.0171, 0.6469, 0.8531], ["O", 0.8004, 0.3934, 0.632], ["N", 0.5326, 0.1445, 0.5386], ["O", 0.8453, 0.7555, 0.6112], ["O", 0.4168, 0.7139, 0.8609], ["Hf", 0.0781, 0.5606, 0.626], ["O", 0.7875, 0.1531, 0.6537], ["O", 0.2517, 0.7061, 0.7602], ["O", 0.4533, 0.1133, 0.8142], ["O", 0.5219, 0.7837, 0.9271], ["N", 0.6982, 0.1569, 0.9003], ["O", 0.8048, 0.6743, 0.4586], ["Nb", 0.2153, 0.3203, 0.6211], ["Nb", 0.7258, 0.0427, 0.7605], ["O", 0.3437, 0.8945, 0.7992], ["Hf", 0.8052, 0.6028, 0.6222], ["Nb", 0.5458, 0.7679, 0.8794], ["O", 0.2385, 0.0147, 0.485], ["Nb", 0.4774, 0.7905, 0.4824], ["Nb", 0.6461, 0.235, 0.57], ["O", 0.8042, 0.978, 0.8485], ["O", 0.1851, 0.066, 0.9042], ["Nb", 0.1728, 0.0568, 0.5764], ["O", 0.4304, 0.4647, 0.519], ["O", 0.8704, 0.1417, 0.4447], ["Hf", 0.9337, 0.3548, 0.5902], ["O", 0.618, 0.776, 0.4584], ["O", 0.1872, 0.3551, 0.8273], ["O", 0.0033, 0.3102, 0.7724], ["O", 0.5555, 0.6715, 0.5137], ["O", 0.9286, 0.5268, 0.5972], ["O", 0.2275, 0.4311, 0.5121], ["Nb", 0.8718, 0.1028, 0.562], ["Hf", 0.224, 0.447, 0.7023], ["O", 0.6674, 0.7775, 0.8399], ["O", 0.3728, 0.6981, 0.467], ["O", 0.9423, 0.9355, 0.7129], ["O", 0.2547, 0.2792, 0.4555], ["O", 0.7234, 0.402, 0.8923], ["O", 0.928, 0.767, 0.8273], ["O", 0.4484, 0.5728, 0.5762], ["O", 0.6211, 0.1571, 0.7687], ["O", 0.7394, 0.0233, 0.7098], ["Nb", 0.6073, 0.1571, 0.4765], ["O", 0.7615, 0.0301, 0.9523], ["Nb", 0.5894, 0.5333, 0.5507], ["N", 0.9077, 0.9475, 0.565], ["O", 0.083, 0.8674, 0.7727], ["Nb", 0.795, 0.8453, 0.8254], ["O", 0.1651, 0.9179, 0.9561], ["O", 0.9626, 0.1832, 0.5926], ["O", 0.9498, 0.914, 0.9201], ["O", 0.8743, 0.8149, 0.9795], ["O", 0.6216, 0.2471, 0.6173], ["Nb", 0.2145, 0.8045, 0.7903], ["O", 0.1813, 0.4604, 0.7558], ["Nb", 0.5264, 0.2533, 0.7953], ["Nb", 0.3364, 0.3867, 0.8591], ["Nb", 0.4744, 0.966, 0.8153], ["N", 0.1654, 0.7252, 0.8339], ["Nb", 0.7087, 0.1846, 0.9558], ["N", 0.3132, 0.6185, 0.9648], ["O", 0.3839, 0.4428, 0.4417], ["O", 0.8399, 0.1202, 0.7701], ["O", 0.925, 0.4661, 0.7248], ["O", 0.4664, 0.3313, 0.8838], ["O", 0.1295, 0.5742, 0.8793], ["O", 0.1074, 0.9433, 0.6008], ["O", 0.4441, 0.9051, 0.5144], ["Nb", 0.96, 0.3048, 0.7235], ["O", 0.3103, 0.1996, 0.5112], ["Hf", 0.8163, 0.0183, 0.9006], ["O", 0.2795, 0.3369, 0.6655], ["Nb", 0.4131, 0.5236, 0.9466], ["O", 0.6138, 0.5488, 0.4398], ["Nb", 0.3735, 0.3623, 0.4822], ["Nb", 0.6737, 0.6255, 0.4763], ["O", 0.9139, 0.962, 0.6425], ["O", 0.981, 0.0366, 0.98], ["O", 0.7585, 0.8396, 0.9059], ["O", 0.7961, 0.2868, 0.5635], ["O", 0.592, 0.333, 0.6853], ["O", 0.8615, 0.3437, 0.4319], ["Nb", 0.8795, 0.5938, 0.7026], ["O", 0.9575, 0.6172, 0.6602], ["O", 0.887, 0.1391, 0.5127], ["O", 0.1349, 0.128, 0.4333], ["O", 0.9602, 0.1565, 0.7012], ["O", 0.3104, 0.5266, 0.8349], ["Nb", 0.238, 0.1922, 0.926], ["O", 0.0516, 0.2697, 0.4865], ["N", 0.1182, 0.1867, 0.9574], ["O", 0.0597, 0.4839, 0.4569], ["Nb", 0.7514, 0.5534, 0.8934], ["O", 0.6161, 0.1456, 0.9922], ["O", 0.6151, 0.2719, 0.8354], ["O", 0.2001, 0.1709, 0.6094], ["N", 0.6286, 0.1373, 0.4277], ["O", 0.3597, 0.5152, 0.8984], ["O", 0.0986, 0.6988, 0.9717], ["Nb", 0.173, 0.1668, 0.4839], ["Nb", 0.7248, 0.2944, 0.6603], ["O", 0.0521, 0.594, 0.5232], ["O", 0.4024, 0.3247, 0.8185], ["O", 0.4297, 0.2443, 0.7437], ["O", 0.9012, 0.4157, 0.4992], ["O", 0.1702, 0.8018, 0.4542], ["O", 0.7213, 0.265, 0.4888], ["N", 0.7955, 0.6142, 0.9389], ["Nb", 0.4139, 0.0674, 0.5209], ["O", 0.9483, 0.1108, 0.9055], ["Nb", 0.8432, 0.0163, 0.47], ["N", 0.0785, 0.3872, 0.6232], ["Nb", 0.9393, 0.8466, 0.7521], ["Nb", 0.0714, 0.4421, 0.5046], ["O", 0.0572, 0.726, 0.5959], ["N", 0.9068, 0.7075, 0.7348], ["O", 0.6191, 0.6214, 0.8839], ["O", 0.2761, 0.6567, 0.5348], ["Nb", 0.6195, 0.2862, 0.8883], ["O", 0.5908, 0.3834, 0.5589], ["Nb", 0.1328, 0.9019, 0.4874], ["O", 0.5015, 0.2889, 0.4772], ["O", 0.3669, 0.1705, 0.9507], ["O", 0.5492, 0.5866, 0.9664], ["Nb", 0.0514, 0.0338, 0.9346], ["Nb", 0.493, 0.3619, 0.7242], ["O", 0.6988, 0.5238, 0.5141], ["N", 0.0042, 0.9689, 0.471], ["O", 0.3845, 0.4637, 0.7149], ["O", 0.4665, 0.076, 0.4718], ["O", 0.1749, 0.5571, 0.6691], ["O", 0.343, 0.8361, 0.9823], ["O", 0.8337, 0.2565, 0.9702], ["O", 0.8198, 0.9199, 0.433], ["Nb", 0.1005, 0.4164, 0.7943], ["O", 0.5683, 0.3856, 0.767], ["O", 0.7514, 0.5945, 0.6745], ["Nb", 0.8681, 0.7696, 0.9302], ["O", 0.1899, 0.5703, 0.5857], ["O", 0.38, 0.4025, 0.9762], ["O", 0.9767, 0.7146, 0.8985], ["O", 0.4281, 0.8769, 0.4372], ["O", 0.7042, 0.0321, 0.4921], ["O", 0.513, 0.9179, 0.8612], ["O", 0.2488, 0.7449, 0.9068], ["O", 0.596, 0.9519, 0.7881], ["O", 0.3112, 0.0215, 0.5614], ["O", 0.246, 0.3113, 0.8928], ["O", 0.0248, 0.5349, 0.8154], ["Nb", 0.2655, 0.6443, 0.8642], ["Nb", 0.8733, 0.2837, 0.4807], ["Nb", 0.8694, 0.049, 0.682], ["O", 0.5964, 0.2985, 0.9418], ["O", 0.087, 0.3405, 0.7023], ["Nb", 0.3255, 0.5166, 0.5549], ["O", 0.7255, 0.0932, 0.574], ["O", 0.6797, 0.5816, 0.5873], ["O", 0.3018, 0.3906, 0.5858], ["O", 0.8624, 0.5802, 0.8617], ["Nb", 0.9551, 0.8675, 0.6033], ["N", 0.8048, 0.8924, 0.7764], ["Nb", 0.2235, 0.7653, 0.9542], ["O", 0.1124, 0.1027, 0.5332], ["O", 0.0303, 0.3784, 0.5498], ["O", 0.1209, 0.8321, 0.5329], ["O", 0.8112, 0.3086, 0.7019]]}, "definitions": "The barrier for holes is the channel's valence edge less the insulator's, and that for electrons is the insulator's conduction edge less the channel's. By our own rule, the glass's valence edge passes over one filled level for every 20 anions, which in oxides usually puts it 0.2 to 0.7 eV under the highest, and with nitrogen can put it further. Its conduction edge passes over up to as many empty levels that are spread over fewer than ten atoms.", "run_times": ["r²SCAN and HSE06 on the channel's crystal in our DFT code (8 atoms): 52 s on 16 vCPUs (AMD EPYC).", "melt, quench and vibrations of the glass with PET-MAD, 6 runs (100 atoms): 1,738 to 2,160 s each on 4 vCPUs (AMD EPYC).", "r²SCAN relaxation of the glass in our DFT code, 6 runs (100 atoms): 207 to 495 s each on 16 vCPUs (AMD EPYC, Intel Xeon).", "levels of the glass in our DFT code, once with HSE06 and twice with dielectric-dependent PBE0, 6 runs (100 atoms): 319 to 639 s each on 16 vCPUs (AMD EPYC, Intel Xeon).", "melt and quench of the insulator on the channel with PET-MAD, 10 runs (256 atoms): 662 to 1,524 s each on 16 vCPUs (AMD EPYC, Intel Xeon).", "r²SCAN relaxation of the stack in our DFT code, 10 runs (256 atoms): 535 to 1,210 s each on 16 vCPUs (AMD EPYC, Intel Xeon)."]}